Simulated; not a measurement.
{"formula": "In2AlN3", "space_group": "Cmc2_1", "property": "vacancy", "of": {"defect": "In vacancy", "charge": 0}, "method": {"name": "r²SCAN supercell, relaxed in a fixed cell", "program": "dft", "known_error": "In 25 pure metals the vacancy's energy was 0.3 eV from the measured one on average and up to 1.1 eV off, and five vacancies other than O's in compounds with a gap were 0.2 to 1.1 eV too low; no alloy or metallic compound was checked, and of magnetic compounds only two oxides, whose O vacancies were 0.3 and 0.9 eV too high."}, "notes": ["It is in a supercell of 72 atoms that repeats every 10.2 Å.", "In the compound the chemical potential of In is at most its element's, and wherever it is lower, the vacancy costs less by as much.", "Only the neutral defect was calculated, though in a crystal with a gap a charged one may cost less.", "The remaining notes are on the crystal's structure and ground state.", "The gap in r²SCAN is typically 20 to 30% too narrow, by our tests."], "values": {"formation_energy_with_its_atom_put_in_its_element_eV": 6.26, "the_same_with_no_atom_moved_eV": 6.85, "element_as": "tetragonal In (space group I4/mmm)", "change_of_net_moment_muB": 3.0}, "structure": {"cell": {"a": 10.206, "b": 5.874, "c": 5.442}, "sites": [["In", "8b", 0.1619, 0.1736, 0], ["Al", "4a", 0, 0.341, 0.4976], ["N", "4a", 0, 0.3681, 0.1487], ["N", "8b", 0.1512, 0.1817, 0.601]], "relaxed_in": "r²SCAN", "starting_structure": "a calculated one from the Alexandria database"}, "ground_state": {"method": "r²SCAN", "program": "dft", "energy_above_hull_meV_per_atom": 12, "magnetic_order": "none"}, "notes_on_the_results": {"notes": ["Relaxing moves the nearest atoms: 4 N by 0.15 to 0.27 Å outwards.", "The crystal's gap in r²SCAN is 1.36 eV, and the vacancy leaves 1.0 electrons in it, about 0.4 eV above the valence band, and 1.0 empty states in it, about 0.9 eV above the valence band. Further empty levels lie down to about 0.2 eV under the conduction band.", "A learned potential (PET-OMat) gave DFT its first guess. It also pushed the atoms around this vacancy to look for other minima, and the lowest that it reached in that way led DFT to a higher form. Eight further starting structures for DFT had a new bond between two of the vacancy's anions, or one anion moved into the empty site. Those gave no clearly lower form. Also relaxed: the same site from a pushed guess, 0.27 eV higher (its largest move is In's 1.74 Å and its shortest new contact is N–N at 1.63 Å); the same site from a starting structure with an anion in the empty site, 0.65 eV higher (its largest move is N's 2.63 Å, its shortest new contact is N–N at 1.19 Å and its highest filled level lies about 0.9 eV above the valence band); the same site from a starting structure with bonded anions, 0.79 eV higher (its largest move is N's 2.30 Å, its shortest new contact is N–N at 1.19 Å and its highest filled level lies about 0.9 eV above the valence band); the same site from a starting structure with an anion in the empty site, 0.83 eV higher; the same site from a starting structure with an anion in the empty site, 1.08 eV higher; the same site from a starting structure with bonded anions, 1.54 eV higher; the same site from a starting structure with an anion in the empty site, 1.69 eV higher; the same site from a starting structure with bonded anions, 2.04 eV higher."]}, "run_times": {"this_property": ["The learned potential PET-OMat, relaxations of a supercell with a vacancy (71 atoms, 1 defect position): 56 s on 16 vCPUs (AMD EPYC).", "r²SCAN relaxation in a fixed cell, 21 runs (8 k-points): from 25 s (72 atoms, 5 steps) to 1.9 min (71 atoms, spin-polarised, 14 steps) on 16 vCPUs (AMD EPYC), summing to 20 min.", "r²SCAN single point, 23 runs (71 atoms, spin-polarised): from 29 s (8 k-points) to 55 s (16 k-points) on 16 vCPUs (AMD EPYC), summing to 13 min.", "r²SCAN single point, 2 runs (12 atoms): 7 s (48 k-points) and 9 s (96 k-points) on 4 vCPUs (Intel Xeon 6975P-C).", "Together these used 9.2 vCPU-hours.", "Its runs, timed or not, include those on the perfect crystal, but not any shared ones behind its element's energy."]}}